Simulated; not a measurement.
{"formula": "La2Mg5Ag5", "space_group": "Pmmm", "property": "electric field gradients and quadrupole couplings", "method": {"name": "r²SCAN", "program": "dft", "known_error": "In our tests on 74 crystals, 83 quadrupole couplings of various elements lay typically 10% from the measured ones, and within 25% four times in five, though small ones can be far off."}, "notes": ["The gradients are for atoms at rest. Vzz is the tensor's principal value of largest size. A coupling is the size of eQVzz/h, for the isotope's tabulated quadrupole moment Q (Stone, IAEA, INDC(NDS)-0833, 2021). A site's number counts its element's sites in the structure's order."], "caution": "Some of these results are doubtful; see the notes after them.", "values": {"sites": {"La1": {"Vzz_1e21_V_per_m2": 2.46, "asymmetry": 0.92, "Vzz_axis": "along a", "isotope": "139La", "quadrupole_coupling_size_MHz": 12.3, "highest_NQR_line_MHz": 2.39}, "La2": {"Vzz_1e21_V_per_m2": 3.5, "asymmetry": 0.03, "Vzz_axis": "along a", "isotope": "139La", "quadrupole_coupling_size_MHz": 17.4, "highest_NQR_line_MHz": 3.74}, "Mg1": {"Vzz_1e21_V_per_m2": -1.0, "asymmetry": 0.6, "isotope": "25Mg", "quadrupole_coupling_size_MHz": 4.82, "highest_NQR_line_MHz": 1.36}, "Mg2": {"Vzz_1e21_V_per_m2": 0.96, "asymmetry": 0.48, "isotope": "25Mg", "quadrupole_coupling_size_MHz": 4.6, "highest_NQR_line_MHz": 1.32}, "Ag1": {"Vzz_1e21_V_per_m2": -6.0, "asymmetry": 0.33}, "Ag2": {"Vzz_1e21_V_per_m2": -4.32, "asymmetry": 0.01}, "Ag3": {"Vzz_1e21_V_per_m2": -6.02, "asymmetry": 0.07}}}, "structure": {"cell": {"a": 4.696, "b": 5.838, "c": 9.886}, "sites": [["La", "1a", 0, 0, 0], ["La", "1g", 0, 0.5, 0.5], ["Mg", "1d", 0.5, 0, 0.5], ["Mg", "4v", 0.5, 0.2509, 0.2399], ["Ag", "1f", 0.5, 0.5, 0], ["Ag", "2q", 0, 0, 0.3324], ["Ag", "2r", 0, 0.5, 0.1663]], "relaxed_in": "r²SCAN", "starting_structure": "a calculated one from the Alexandria database"}, "ground_state": {"method": "r²SCAN", "program": "dft", "energy_above_hull_meV_per_atom": 7, "magnetic_order": "none"}, "notes_on_the_results": {"notes": ["At La1, a coarser mesh of k-points changes the gradient by 6%.", "At La2, a coarser mesh of k-points changes the gradient by 7%.", "At Mg1, Mg2, Ag1, Ag2 and Ag3, a coarser mesh of k-points may change the gradient by up to a quarter, or by 0.04 × 10²¹ V/m² where it is small.", "Where the asymmetry is near 1, Vzz's sign and axis say little."]}, "run_times": {"this_property": ["r²SCAN single point with electric field gradients, 2 runs (12 atoms): 10 s (336 k-points) and 18 s (700 k-points) on 16 vCPUs (AMD EPYC)."]}}